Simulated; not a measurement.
{"formula": "YMnInTe3", "space_group": "Pnma", "property": "band gap", "method": {"name": "HSE06, without phonons or spin–orbit coupling, but for the values that name the coupling", "program": "dft", "known_error": "In our tests on eight chalcogenides of divalent manganese, HSE06 missed the measured gap by 0.3 eV on average, and was about 1 eV too narrow in the one oxide."}, "notes": ["Whether the gap is direct is judged in the zone of the magnetic cell, which is twice as large as the crystal's primitive cell and folds its bands.", "That is with the moments along c, and is only an estimate, since a magnet's band edges may be other states in the two methods.", "The remaining notes are on the crystal's structure and ground state.", "r²SCAN+rVV10 can choose the wrong magnetic order, or give one to a crystal that really has none."], "values": {"band_gap_eV": 1.51, "gap_type": "indirect", "least_direct_gap_eV": 1.55, "band_gap_with_spin_orbit_eV": 1.45}, "structure": {"cell": {"a": 11.574, "b": 4.349, "c": 14.983}, "sites": [["Y", "4c", 0.0142, 0.25, 0.2456], ["Mn", "4c", 0.2377, 0.25, 0.7135], ["In", "4c", 0.2719, 0.25, 0.0056], ["Te", "4c", 0.0435, 0.25, 0.6147], ["Te", "4c", 0.2623, 0.25, 0.3252], ["Te", "4c", 0.4257, 0.25, 0.6083]], "relaxed_in": "r²SCAN+rVV10", "starting_structure": "a calculated one from the Open Quantum Materials Database"}, "ground_state": {"method": "r²SCAN+rVV10", "program": "dft", "energy_above_hull_meV_per_atom": 31, "band_gap_eV": 1.09, "band_gap_with_spin_orbit_eV": 1.03, "magnetic_order": "antiferromagnetic"}, "notes_on_the_results": {"notes": ["The gap with spin–orbit coupling is HSE06's, less the 0.06 eV that the coupling takes from the gap in r²SCAN+rVV10 on this structure."]}, "run_times": {"this_property": ["HSE06 single point with band energies (48 atoms, 4 k-points, bands at 3 k-points, spin-polarised): 5.2 min on 32 vCPUs (Intel Xeon).", "PBEsol+U single point (48 atoms, 2 k-points, spin-polarised): 45 s on 4 vCPUs (Intel Xeon).", "HSE06 single point (48 atoms, 4 k-points, spin-polarised): 2.2 min on 32 vCPUs (Intel Xeon).", "Together these used 4.0 vCPU-hours."]}}